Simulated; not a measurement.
{"formula": "LiGa", "space_group": "Fd-3m", "property": "a calculation that gave no result", "of": {"calculation": "a search for hops in a learned potential", "settings": {"ion": "Ga", "by": "interstitial"}}, "method": {"name": "a search for hops in a learned potential, for the crystal as relaxed in r²SCAN", "program": "UPET 0.3.1, and the DFT code"}, "structure": {"origin_choice": 2, "cell": {"a": 6.171}, "sites": [["Li", "8a", 0.125, 0.125, 0.125], ["Ga", "8b", 0.375, 0.375, 0.375]], "relaxed_in": "r²SCAN", "starting_structure": "a measured one from the Crystallography Open Database"}, "ground_state": {"method": "r²SCAN", "program": "dft", "energy_above_hull_meV_per_atom": 11, "magnetic_order": "none"}, "notes_on_the_results": {"notes": ["No barrier is given for interstitial Ga, since the search in the learned potential failed to reach the saddle of a hop that may decide the barrier, and a second search, in PET-OMat, gave no sound path either. So DFT had no sound path to calculate. The search ran in the learned potential PET-MAD, in a supercell of 64 atoms that repeats every 10.7 Å, with the crystal's lattice held. The interstitial's forms were then relaxed again in a cell of 256 atoms (17.5 Å), whose energies are given. The interstitial can rest in several forms. Form A is a pair of Ga atoms 2.24 Å apart that share one Ga site. Form B, which is 0.02 eV lower, is at (0.00, 0.14, 0.36), with 4 Ga at 2.31 to 2.60 Å and 4 Li at 2.34 to 2.51 Å. Halfway along, and roughly relaxed by the potential in the smaller cell, one hop whose saddle wasn't reached lies at 0.33 eV (though its saddle is probably over 0.50). The search broke down there, so that is no result. The search was then repeated with PET-OMat as the potential. As the potential relaxes them, without DFT, the hops that it followed to a saddle cross the crystal in all three directions at 0.13 eV, which fails a check and may be far off. That figure doesn't count as a value. Halfway along, and roughly relaxed by the potential in the smaller cell, one hop whose saddle wasn't reached lies at 0.46 eV. The search broke down there, so that is no result. Every barrier, place, length and energy here, but the perfect crystal's, comes from structures that the learned potential relaxed and DFT didn't. Fixed settings of the search for hops, unless a run says otherwise: BFGS relaxes the defect's forms to 0.015 eV/Å or for 150 steps, whichever comes first. Each hop is first relaxed halfway along, in up to 5 of the roomiest ways past the atoms in between. Only hops that may bear on a barrier, and a few more, get a band, by one of those ways. Another way gets one only if its middle lies below that band's top, so a lower way can be missed. A band starts with 5 to 9 images between its ends, and has springs of 1 eV/Å² and the improved tangent. FIRE moves it to 0.3 eV/Å or for 25 steps, and then, with its top image climbing and looser limits for the others, to 0.04 eV/Å or for 80 steps. A band that passes a resting place is split there. A top image that hasn't settled is then moved on its own, by BFGS. A hop is given up if its ends relax to other places, if over 0.12 eV/Å is left on its top image, or if an atom jumps over 2.2 Å between images. In a larger cell BFGS relaxes each form and saddle to 0.01 eV/Å or for 110 steps, with a saddle kept from moving along its unstable mode, or along its band if none is found. It counts as lost there if its fastest atom's distance to one of its 4 nearest neighbours changes by over 0.3 Å. Any band still running 120 minutes into the search is stopped, and so is any relaxation at 180 minutes. Fixed settings of the denser bands in PET-MAD: up to 12 hops that still have no saddle, and may decide the easiest path or the barrier that was asked for, get such bands from two starts, and keep the lower. Those have 7 to 35 images between their ends, whatever number the run has set, and springs of 5 eV/Å². FIRE moves them whole for up to 250 steps, and only then do their top images climb, by BFGS. They are given up 220 minutes into the search, and in this potential the search's other two limits on time are 180 minutes longer than usual. Within one search, any second potential only recalculates the energies, with no atom moved, and its figures aren't given here."]}, "run_times": {"this_calculation": ["The learned potential PET-MAD, relaxations and nudged elastic bands for an interstitial's hops, then single points of the smaller cell in PET-OMat (65 atoms, minima and saddles relaxed again with 257 atoms): 4.3 min on 16 vCPUs (AMD EPYC).", "The learned potential PET-OMat, relaxations and nudged elastic bands for an interstitial's hops, then single points of the smaller cell in PET-MAD (65 atoms, at least 11 paths, minima and saddles relaxed again with 257 atoms): 50 min on 16 vCPUs (AMD EPYC).", "Together these used 14 vCPU-hours."]}}